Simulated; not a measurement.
{"subject": "Segregation of Hf to the coincidence interface of Mo(001) with TiN(001)", "series": ["Guests at the coincidence interface of Mo(001) with TiN(001), in which the guest changes", "Hf at the interfaces of Mo (bcc), in which the other material or the faces that meet changes"], "method": "Plane-wave PAW r²SCAN, at a cutoff of 510 eV, with no spin–orbit coupling, zero-point energy or entropy. The periodic cell has 146 sites and one guest for every 0.79 nm² of the interface, 8.9 Å from its images. Its size is fixed, and its second interface, whose atoms are held, is 15.0 Å away across the Mo. The learned potential PET-MAD proposed forms at the interface from 28 starts. r²SCAN relaxed 7 of those forms, mostly the likeliest to be lowest. The perfect crystal, in a cell of 128 sites, was searched likewise. The starts had the guest both on sites and in holes, and an atom that it replaces goes to the perfect crystal. The interface has more symmetry than the whole cell, so some of the forms that were relaxed may be near copies. Only the lowest of any that match is listed. A guest beside a vacancy wasn't tried, and a large one may lie lower there. Nor was it tried on the sites of the TiN or inside that, where it may lie lower. Relaxations ran to 0.015 eV/Å, looser than the program's default, on 5 k-points with a Gaussian smearing of 0.25 eV. Each energy is a single point on 33 k-points, at a smearing of 0.15 eV, with a search for lower electronic states, extrapolated to no smearing. In those the program solves a few k-points and interpolates to the rest, which isn't its default, and the search's trials take a coarser mesh. The other cells' meshes are about as dense. The other methods are such single points on r²SCAN's lowest structures, scaled to their own volume of Mo: PBEsol (480 eV, lengths × 0.9932) and RPBE (480 eV, lengths × 1.008). Neighbours are an element's atoms up to 1.25 times as far as its nearest. A segregation energy is a form's energy less that of the guest's lowest form in the perfect crystal, so a negative one means that the interface binds it. Whether the guest would dissolve or precipitate isn't tested.", "known_errors": "In our tests on 6 cases at interfaces, twice the area moved the lowest segregation energy by 0.04 eV on average (8% of the mean size, and at most 0.11 eV), and the change in the work of separation by 0.07 eV on average (8% of the mean size, and at most 0.18 eV). Harder searches on other potentials found a form over 0.05 eV lower, in the bulk or at the interface, in none of 20 random cases, and on the faces in 4 of 20. None of those tests had a compound wire or SiO2. ", "lab_check": "Too few measurements could be compared to pass or fail our segregation energies at interfaces. Against the only one, a loosely measured enthalpy at Al's interface with Al₂O₃, r²SCAN bound the guest too weakly, by 57% of the measured size.", "clean_interface": {"method": "r²SCAN", "surface_cells_of_wire_and_partner": [8, 9], "angle_between_their_shortest_lattice_vectors_deg": 45.0, "wire_strain_percent": 0, "partner_principal_strains_percent": [-0.7, -0.7], "wire_thickness_A": 15.0, "partner_thickness_A": 8.7, "wire_atoms_in_a_full_layer": 8, "wire_atoms_added_at_the_interface": 2, "wires_outer_layers": [{"atoms": 10, "spacing_from_the_partners_first_layer_A": 2.23}], "pairs_across_the_interface": {"Mo-N": {"shortest_A": 2.03, "within_2.7_A": {"pairs_per_nm2": 11.3, "mean_A": 2.19}}, "Mo-Ti": {"shortest_A": 2.56, "within_3.77_A": {"pairs_per_nm2": 46.6, "mean_A": 3.04}}}, "work_of_separation_J_m2": 2.38, "parted_face": "The faces keep the interface's own arrangement or number of atoms, so they aren't both perfect.", "work_of_adhesion_against_a_perfect_face_J_m2": 2.26, "work_of_parting_one_layer_within_the_wire_J_m2": 4.89, "found_by": "learned potentials' searches over translations and the number of the wire's atoms, with the lowest forms relaxed in r²SCAN. The orientation and termination were chosen, and the interface was kept sharp."}, "in_the_perfect_crystal": [{"form": "in place of Mo", "r²SCAN": {"site_without_the_guest": {"neighbours": "14 Mo at a mean 2.91 Å", "Voronoi_volume_A3": 15.6}, "guest_to_neighbours_A": {"Mo": [2.78, 2.78, 2.78, 2.78, 2.78, 2.78, 2.78, 2.78, 3.16, 3.16, 3.16, 3.16, 3.16, 3.16]}, "guest_Voronoi_volume_A3": 16.3, "largest_move_of_the_host_A": 0.05, "guest_Bader_charge_e": 1.18, "guest_Hirshfeld_moment_muB": 0.0}, "PBEsol": {"guest_Hirshfeld_moment_muB": 0.0}, "RPBE": {"guest_Hirshfeld_moment_muB": 0.0}}], "at_the_interface": [{"form": "in place of Mo, 1.3 Å from the plane (the roomiest site)", "r²SCAN": {"site_without_the_guest": {"neighbours": "1 N at a mean 2.35 Å, 9 Mo at a mean 3.00 Å and 4 Ti at a mean 3.19 Å", "Voronoi_volume_A3": 17.7}, "guest_to_neighbours_A": {"N": [2.32], "Mo": [2.89, 2.89, 2.89, 2.89, 3.17, 3.17, 3.18, 3.18, 3.41, 3.46, 3.46, 3.46, 3.47], "Ti": [3.16, 3.16, 3.16, 3.16]}, "guest_Voronoi_volume_A3": 18.4, "largest_move_of_the_host_A": 0.11, "guest_Bader_charge_e": 1.48, "guest_Hirshfeld_moment_muB": 0.0, "segregation_energy_eV": -1.22}, "PBEsol": {"guest_Hirshfeld_moment_muB": 0.0}, "RPBE": {"guest_Hirshfeld_moment_muB": 0.0}}, {"form": "in place of Mo, 1.2 Å from the plane", "r²SCAN": {"site_without_the_guest": {"neighbours": "1 N at a mean 2.30 Å, 7 Mo at a mean 2.82 Å and 4 Ti at a mean 3.15 Å", "Voronoi_volume_A3": 16.3}, "guest_to_neighbours_A": {"N": [2.29], "Mo": [2.78, 2.79, 2.82, 2.83, 3.01, 3.21, 3.21, 3.44], "Ti": [2.87, 3.18, 3.18, 3.37]}, "guest_Voronoi_volume_A3": 18.0, "largest_move_of_the_host_A": 0.43, "guest_Bader_charge_e": 1.27, "guest_Hirshfeld_moment_muB": 0.0, "segregation_energy_eV": -0.44}}, {"form": "in place of Mo, 2.9 Å from the plane", "r²SCAN": {"site_without_the_guest": {"neighbours": "12 Mo at a mean 2.91 Å", "Voronoi_volume_A3": 16.5}, "guest_to_neighbours_A": {"Mo": [2.7, 2.73, 2.73, 2.75, 2.82, 2.82, 2.99, 3.15, 3.15, 3.19, 3.19, 3.26]}, "guest_Voronoi_volume_A3": 17.6, "largest_move_of_the_host_A": 0.11, "guest_Bader_charge_e": 1.15, "guest_Hirshfeld_moment_muB": 0.0, "segregation_energy_eV": 0.05}}, {"form": "in place of Mo, 0.8 Å from the plane (the tightest site)", "r²SCAN": {"site_without_the_guest": {"neighbours": "1 N at a mean 2.03 Å and 4 Mo at a mean 2.58 Å", "Voronoi_volume_A3": 15.1}, "guest_to_neighbours_A": {"N": [2.13], "Mo": [2.57, 2.71, 2.71, 2.72, 3.19, 3.19], "Ti": [2.92, 2.92, 3.1, 3.11]}, "guest_Voronoi_volume_A3": 16.4, "largest_move_of_the_host_A": 0.18, "guest_Bader_charge_e": 1.03, "guest_Hirshfeld_moment_muB": 0.0, "segregation_energy_eV": 0.42}}], "lowest_form": {"segregation_energy_eV": {"r²SCAN": -1.22, "PBEsol": -1.19, "RPBE": -1.18}, "agreement": "The methods agree on the sign. In r²SCAN, PBEsol and RPBE the interface binds the guest. They span 0.04 eV, or 3% of the largest."}, "cohesion": {"method": "The cell is parted between its two materials by 13 Å of vacuum, with a dipole correction, and relaxed. The change in the work of separation is the guest's energy on the faces less that in its lowest form at the interface (Rice and Wang's measure), so a positive one strengthens it and a negative one embrittles it. This is ideal brittle parting, with no plasticity, and it matters only as far as the guest gathers there. r²SCAN relaxed 4 of the potential's forms on the faces. Some places that would also draw an added Mo atom out of the perfect crystal aren't counted for an added guest. The two materials stay joined at the cell's second interface.", "lab_check": "This sort missed its lab check, of the sign of a guest's effect on adhesion. With the guest in the lowest form that counted on either face, r²SCAN (in some cases r²SCAN+rVV10) had the right sign in 12 of 13 cases where it lowers a measured adhesion, and in 6 of 11 where it raises one (3 of 11 before we found values on oxides' faces unsound, and stopped counting them). With the guest kept on the wire's face those were 9 of 13 and 9 of 11. Most of the measurements are loose, and a bare face can be far more reactive than a real one.", "with_the_guest_on_the_face_of_the_wire": {"form": "in place of Mo, 1.1 Å beneath the outermost plane of the face of Mo, though open to the vacuum", "r²SCAN": {"site_without_the_guest": {"neighbours": "6 Mo at a mean 2.76 Å"}, "guest_off_that_site_A": 0.35, "guest_to_neighbours_A": {"Mo": [2.8, 2.8, 2.88, 2.88, 3.15, 3.23, 3.24, 3.29, 3.31]}, "largest_move_of_the_host_A": 0.1, "guest_Bader_charge_e": 0.96, "guest_Hirshfeld_moment_muB": 0.0, "change_in_work_function_eV": -0.05, "segregation_energy_eV": -0.88}, "PBEsol": {"guest_Hirshfeld_moment_muB": 0.0}, "RPBE": {"guest_Hirshfeld_moment_muB": 0.0}, "change_in_work_of_separation_eV_per_guest": {"r²SCAN": 0.35, "PBEsol": 0.27, "RPBE": 0.34}, "at_this_coverage": {"r²SCAN": {"J_m2": 0.07, "percent_of_the_clean_work": 3.0}}, "agreement": "The methods agree on the sign. In r²SCAN, PBEsol and RPBE it raises the work of separation of the interface. They span 0.08 eV, or 23% of the largest."}, "with_the_guest_on_the_face_of_the_other_material": {"form": "added, 2.0 Å beyond the outermost plane of the face of TiN", "r²SCAN": {"guest_to_neighbours_A": {"N": [2.0]}, "largest_move_of_the_host_A": 0.14, "guest_Bader_charge_e": 0.4, "guest_Hirshfeld_moment_muB": 0.78, "change_in_work_function_eV": 0.0, "segregation_energy_eV": 3.31}, "PBEsol": {"guest_Hirshfeld_moment_muB": 0.74}, "RPBE": {"guest_Hirshfeld_moment_muB": 0.78}, "change_in_work_of_separation_eV_per_guest": {"r²SCAN": 4.54, "PBEsol": 4.67, "RPBE": 4.43}, "at_this_coverage": {"r²SCAN": {"J_m2": 0.92, "percent_of_the_clean_work": 38.5}}, "agreement": "The methods agree on the sign. In r²SCAN, PBEsol and RPBE it raises the work of this parting, which isn't the easiest. They span 0.24 eV, or 5% of the largest."}}, "structure": {"about": "The lowest form at the interface, relaxed in r²SCAN, in Å, from the guest outwards. The interface is normal to z.", "cell": [[6.301, 6.301, 0.0], [-6.301, 6.301, 0.0], [-0.391, -0.391, 23.641]], "atoms": "Hf 0.00 0.00 0.00; N 0.00 0.00 2.32; Mo -1.52 -1.51 -1.94; Mo -1.51 1.52 -1.94; Mo 1.52 -1.51 -1.94; Mo 1.52 1.51 -1.94; Ti 0.00 -2.06 2.39; Ti -2.06 0.00 2.39; Ti 0.00 2.06 2.40; Ti 2.06 0.00 2.40; Mo 2.22 -2.23 0.39; Mo -2.23 -2.23 0.39; Mo 2.23 2.23 0.39; Mo -2.23 2.23 0.39; Mo 0.00 0.00 -3.41; Mo 0.00 -3.46 -0.02; Mo -3.46 0.00 -0.02; Mo 3.46 0.00 -0.02; Mo 0.00 3.47 -0.01; N 2.11 -2.11 2.41; N -2.11 2.11 2.41; N 2.11 2.11 2.42; N -2.11 -2.11 2.43; Ti 0.00 0.00 4.50; Mo 0.00 -3.19 -3.34; Mo -3.19 0.00 -3.35; Mo 0.00 3.19 -3.35; Mo 3.19 0.00 -3.35; N 4.18 0.00 2.20; N 0.00 4.18 2.21; N -4.18 0.00 2.22; N 0.00 -4.18 2.22; N 2.11 0.00 4.48; N 0.00 2.12 4.48; N -2.11 0.00 4.49; N 0.00 -2.11 4.49; Mo 4.65 1.65 -1.73; Mo -4.65 1.65 -1.74; Mo 1.65 4.65 -1.73; Mo 4.66 -1.64 -1.73; Ti 4.27 -2.04 2.38; Ti -4.26 -2.04 2.39; Ti -2.04 -4.26 2.39; Ti -4.27 2.03 2.39; Ti 2.10 -2.10 4.44; Ti -2.10 2.10 4.44; Ti -2.10 -2.10 4.46; Ti 2.10 2.10 4.46; Mo -1.58 -1.58 -4.95; Mo -1.58 1.58 -4.97; Mo 1.58 -1.58 -4.97; Mo 1.58 1.58 -4.97; Mo -3.15 3.15 -3.33; Mo 3.15 3.15 -3.34; Ti 0.00 4.23 4.44; Ti 4.23 0.00 4.44; Ti 0.00 -4.23 4.47; Ti -4.23 0.00 4.47; Mo 0.01 6.31 -0.62; N 4.20 -2.10 4.43; N -2.10 -4.20 4.46; N -4.20 -2.10 4.46; N 2.10 -4.20 4.46; Mo 0.00 0.00 -6.51; N 0.00 0.00 6.59; Ti -6.30 0.00 2.00; Ti 2.12 -0.02 6.59; Ti -0.02 2.12 6.59; Ti -0.02 -2.10 6.64; Ti -2.10 -0.02 6.64; Mo 1.57 -4.73 -4.92; Mo 4.72 1.58 -4.92; Mo 1.58 4.73 -4.92; Mo 4.72 -1.58 -4.93; Mo 6.30 0.00 -3.38; Mo 0.00 -3.16 -6.49; Mo -3.16 0.00 -6.49; N 2.10 2.10 6.58; Mo 3.16 0.00 -6.50; Mo 0.00 3.16 -6.50; N 2.09 -2.10 6.60; N -2.10 2.09 6.60; N -2.10 -2.09 6.62; N 0.00 -6.30 4.42; N 4.20 0.01 6.57; N 0.00 -4.20 6.57; N 0.01 4.20 6.57; N -4.20 0.00 6.57; Mo 3.15 3.15 -6.48; Mo 3.15 -3.15 -6.49; Ti 2.12 -4.18 6.57; Ti 4.19 -2.11 6.58; Ti -2.10 -4.17 6.59; Ti -4.18 -2.10 6.59; Mo -1.58 -1.58 -8.05; Mo -1.58 1.58 -8.10; Mo 1.58 -1.58 -8.10; Mo 1.58 1.58 -8.11; Ti 0.07 0.07 8.61; N 2.14 -0.01 8.74; N -0.01 2.14 8.74; Mo 6.30 0.00 -6.49; N -0.03 -2.11 8.85; N -2.11 -0.03 8.85; Ti 2.06 2.06 8.65; Ti -0.01 -6.31 6.59; Ti 2.05 -2.09 8.74; Ti -2.09 2.05 8.74; Ti -2.09 -2.09 8.74; Mo 1.57 -4.73 -8.09; Mo 4.72 1.57 -8.09; Mo 1.57 4.72 -8.09; Mo 4.73 -1.57 -8.11; Mo 0.01 0.01 -9.62; Ti 4.21 0.02 8.66; Ti 0.02 4.22 8.66; Ti 0.05 -4.26 8.64; Ti -4.26 0.05 8.64; N 4.21 -2.09 8.54; N 2.13 -4.17 8.73; N -2.12 -4.18 8.75; N -4.18 -2.12 8.75; Mo 0.01 -3.17 -9.62; Mo -3.17 0.01 -9.62; Mo 3.16 0.00 -9.64; Mo 0.00 3.16 -9.65; Mo 3.14 3.14 -9.64; Mo 3.16 -3.14 -9.64; N -0.02 -6.31 8.74; Mo -0.58 -0.57 10.97; Mo 2.65 -0.35 10.89; Mo -0.35 2.65 10.89; Mo -1.58 -1.58 -11.08; Mo -0.50 -3.31 10.94; Mo -3.32 -0.49 10.94; Mo -1.58 1.60 -11.23; Mo 1.60 -1.57 -11.23; Mo 1.58 1.58 -11.27; Mo 6.29 -0.01 -9.65; Mo 2.92 2.92 10.90; Mo 2.66 -3.64 10.88; Mo -4.74 1.57 -11.26; Mo 4.73 1.56 -11.27; Mo 1.56 4.73 -11.27; Mo 4.72 -1.58 -11.31; Mo 5.97 -0.33 10.90"}, "run_times": ["relaxations with the learned potential PET-MAD, which propose the guest's sites, 3 runs (128 to 146 atoms): 128 to 338 s each on 16 vCPUs (AMD EPYC).", "r²SCAN relaxation, 14 runs (128 to 146 atoms): 151 to 1,557 s each on 8 vCPUs (AMD EPYC, Intel Xeon).", "r²SCAN single point, with a search for lower electronic states, in the DFT code, 3 runs (128 to 146 atoms): 35 to 78 s each on one H200.", "r²SCAN single point, with a search for lower electronic states, in the DFT code, 7 runs (128 to 146 atoms): 798 to 1,828 s each on 16 vCPUs (AMD EPYC, AMD EPYC 9755, Intel Xeon).", "PBEsol stresses of the perfect crystal, for its lattice, in the DFT code (1 atoms): 5 s on 16 vCPUs (AMD EPYC).", "PBEsol single point, with a search for lower electronic states, in the DFT code, 7 runs (128 to 147 atoms): 26 to 71 s each on one H100.", "PBEsol single point, with a search for lower electronic states, in the DFT code (128 atoms): 269 s on 16 vCPUs (AMD EPYC).", "RPBE stresses of the perfect crystal, for its lattice, in the DFT code (1 atoms): 4 s on 16 vCPUs (AMD EPYC).", "RPBE single point, with a search for lower electronic states, in the DFT code, 5 runs (128 to 147 atoms): 26 to 49 s each on one H100.", "RPBE single point, with a search for lower electronic states, in the DFT code (128 atoms): 164 s on 16 vCPUs (AMD EPYC).", "RPBE single point, with a search for lower electronic states, in the DFT code, 2 runs (146 atoms): 24 to 34 s each on one H200.", "r²SCAN relaxation (146 atoms): 21 s on one H200.", "r²SCAN relaxation, 6 runs (146 to 147 atoms): 20 to 35 s each on one H100.", "r²SCAN single point, with a search for lower electronic states, in the DFT code, 4 runs (146 to 147 atoms): 86 to 218 s each on one H100."]}